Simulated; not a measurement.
{"formula": "InGaWO6", "space_group": "P-31c", "property": "refractive index and optical absorption", "method": {"name": "r²SCAN by independent particles, moved to HSE06's gap, without excitons, local fields, phonons or spin–orbit coupling", "program": "dft", "known_error": "In our tests on 54 crystals with direct gaps over 1.2 eV, it missed the refractive index measured below the gap by 3% on average, while Abbe numbers were about a quarter too high, and absorption near the edge was often only half the measured."}, "notes": ["If p, d or f levels of W form a band edge, spin–orbit coupling mixes them, which can brighten a weak or forbidden transition, though not one that parity forbids.", "The onsets share the error of HSE06's gap. In our tests on 35 oxides of early transition metals to which it gave over 4 eV, HSE06's gap was always wider than the measured one, mostly an edge of absorption, by 1.0 eV on average.", "The remaining notes are on the crystal's structure and ground state.", "In a wide-gap oxide of Ti, V, Nb, Ta, Mo or W, the gap in r²SCAN is typically 0 to 15% below the measured edge of absorption, by our tests."], "values": {"refractive_index_at_long_wavelengths": 2.18, "electronic_permittivity": 4.76, "refractive_index_at_589_nm": 2.26, "refractive_index_at_589_nm_by_polarisation": {"across c": 2.29, "along c": 2.19}, "birefringence_at_long_wavelengths": 0.093, "birefringence_at_589_nm": 0.099, "abbe_number": 21, "onset_of_direct_absorption_at_1_per_μm_eV": 4.31, "onset_above_band_gap_eV": 0.22, "onset_of_direct_absorption_at_10_per_μm_eV": 4.53, "direct_absorption_at_589_nm_per_μm": 0, "efficiency_of_an_ideal_solar_cell_0.5_μm_thick_by_direct_absorption_percent": 0.0}, "structure": {"cell": {"a": 5.064, "c": 9.211}, "sites": [["In", "2b", 0, 0, 0], ["Ga", "2c", "1/3", "2/3", 0.25], ["W", "2d", "2/3", "1/3", 0.25], ["O", "12i", 0.0084, 0.3593, 0.6356]], "relaxed_in": "r²SCAN", "starting_structure": "a calculated one from the Alexandria database"}, "ground_state": {"method": "r²SCAN", "program": "dft", "energy_above_hull_meV_per_atom": 42, "magnetic_order": "none"}, "notes_on_the_results": {"notes": ["Every transition is moved up by 1.03 eV, which makes the least direct gap 4.27 eV, as in HSE06. The band gap in HSE06 is 4.09 eV, and without phonons nothing is absorbed between the two.", "The transition across r²SCAN's least direct gap, at M, is forbidden or nearly so: its Kane energy 2|p|²/m is under 0.01 eV. The first transition at that point whose mean Kane energy is 1 eV or more lies 0.84 eV higher.", "The polarisations' onsets lie close together: their spread, from where one reaches 1 per μm to where all do, is 0.02 eV.", "Up to 11 eV, the mean ε₂, smoothed, has a peak of 9.0 at 5.3 eV."]}, "run_times": {"this_property": ["HSE06 single point with band energies (18 atoms, 32 k-points, bands at 3 k-points): 25 s on 16 vCPUs (AMD EPYC).", "r²SCAN single point with independent-particle optics, 2 runs (18 atoms, 108 k-points): 11 s (1 k-point for the optics, 37 empty bands) and 8.2 min (58 empty bands) on 4 vCPUs (AMD EPYC).", "Together these used 40 vCPU-minutes."]}}